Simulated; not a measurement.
{"formula": "CsLi2Ca2Br7", "space_group": "I4/mmm", "property": "orbital make-up of the electronic states", "method": {"name": "r²SCAN+rVV10, with Löwdin's projections of the states", "program": "our DFT code", "known_error": "In our tests on 61 crystals, our DFT code and VASP agreed within 0.05 eV on a centre and 1 point on a share nine times in ten, but another choice of orbitals often changes a share by 10 to 60% of itself, and typically moves a centre by 0.1 eV, or by 0.3 for an early metal's d and 0.7 for a metal's p."}, "notes": ["Our DFT code projects the states on free atoms' orbitals, made orthogonal by Löwdin's method, and our own script averages over energy, so counts and shares are approximate.", "A shell's centre is the mean energy of the middle 80% of its filled states, over all its element's atoms, and its marks are the means around their 10% and 90% points. Its count includes its share of the bonds, so a formally empty shell has one too.", "Energies are from the valence-band top, and states are counted down to −17 eV. A shell may have gaps between its marks, so its centre is a mean and needn't be a level. Weight in a distant band can pull a mark far out, and the centre too.", "The shares of the highest filled and the lowest empty state are means over any states that are degenerate with them. Those within 0.3 eV can differ, since a flatter band nearby can outweigh that state.", "The rest of the states lies in shells that aren't named, such as most elements' outer s, or in no orbital, as between the atoms. At the lowest empty state it is so large that the named shells are a poor description. Most metals' empty p shells aren't projected on, so their neighbours' counts and shares take in part of that weight.", "The empty d shell of Ca is projected on for the shares, and not for the counts.", "The empty d shell of Cs isn't projected on, so the other atoms' shares take in part of that weight.", "The d shell of Ca is wide enough to take in part of the neighbours' states, so its weight in the filled states can be too high.", "These states are calculated without spin–orbit coupling, which would split Br 4p and Cs 5p.", "The remaining notes are on the crystal's structure and ground state.", "The gap of a halide in r²SCAN+rVV10 is typically 25 to 35% too narrow, by our tests."], "structure": {"cell": {"a": 5.662, "c": 22.386}, "sites": [["Cs", "2a", 0, 0, 0], ["Li", "4d", 0, 0.5, 0.25], ["Ca", "4e", 0, 0, 0.3741], ["Br", "2b", 0, 0, 0.5], ["Br", "4e", 0, 0, 0.2477], ["Br", "8g", 0, 0.5, 0.1259]], "relaxed_in": "r²SCAN+rVV10", "starting_structure": "a calculated one from the Alexandria database"}, "values": {"filled_shells": {"Cs 5p": {"electrons_per_atom": 6.0, "centre_eV": -6.65, "lower_mark_eV": -6.7, "upper_mark_eV": -6.6}, "Br 4p": {"electrons_per_atom": 5.7, "centre_eV": -1.22, "lower_mark_eV": -2.3, "upper_mark_eV": -0.3}}, "shares_within_0.3_eV_of_the_valence_band_top_percent": {"Br 4p": 98, "Ca 3d": 1, "the rest": 1}, "shares_within_0.3_eV_of_the_conduction_band_bottom_percent": {"Ca 3d": 79, "Br 4p": 2, "the rest": 19}, "shares_of_the_highest_filled_state_percent": {"Br 4p": 100}, "shares_of_the_lowest_empty_state_percent": {"Ca 3d": 43, "the rest": 57}}, "ground_state": {"method": "r²SCAN+rVV10", "program": "our DFT code", "energy_above_hull_meV_per_atom": 18, "magnetic_order": "none"}, "notes_on_the_results": {"notes": ["The highest energy at which Cs 5p holds most of the states is −6.59 eV, and the next band begins 3.65 eV above that."]}, "run_times": {"this_property": ["Our DFT code, r²SCAN+rVV10 single point with density of states, 2 runs (12 atoms, 5×5×5 k-mesh, 10×10×10 k-mesh for the density of states): 26 to 27 s each on 16 vCPUs (Intel Xeon).", "Of these, the runs added for the analysis of the shells (methods run: r²SCAN+rVV10) used 6.9 vCPU-minutes.", "Of these, the runs added for the analysis of the band edges (methods run: r²SCAN+rVV10) used 7.2 vCPU-minutes.", "A calculation may also rest on runs that weren't added for it."]}}